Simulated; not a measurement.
{"formula": "TbTiSi", "space_group": "P4/nmm", "property": "plasma frequency and Fermi velocity", "method": {"name": "r²SCAN", "program": "Our DFT code and BoltzTraP2 26.3.1", "known_error": "In our tests on 28 metals, its plasma frequencies missed the measured ones by 13% in the median and were mostly too high, most of all in the magnets Fe and FeSn, at 1.7 and 2.6 times the measured."}, "notes": ["BoltzTraP2 interpolated the bands from 306 irreducible k-points. The sums over the Fermi surface are at 300 K, without spin–orbit coupling. The plasma frequency is Drude's, unscreened. All electrons are taken to have one mean free path λ, which isn't calculated. Correlations that make electrons heavier are left out.", "These are the figures of the magnetic order that is given, and can change much with that order.", "The remaining notes are on the crystal's structure and ground state.", "Tb is calculated as trivalent, with its 4f electrons held in the core, so their moment and levels are left out. Its PAW file is pslibrary's, regenerated with an added f projector that was set by agreement with VASP.", "r²SCAN can give a metal moments that are too large, or that the real one lacks, and can choose the wrong order."], "structure": {"origin_choice": 2, "cell": {"a": 4.021, "c": 7.707}, "sites": [["Tb", "2c", 0.25, 0.25, 0.3487], ["Ti", "2a", 0.75, 0.25, 0], ["Si", "2c", 0.25, 0.25, 0.7658]], "relaxed_in": "r²SCAN", "starting_structure": "a measured one from the Crystallography Open Database"}, "values": {"plasma_frequency_eV": 2.43, "rms_fermi_velocity_1e5_m_per_s": 3.44, "resistivity_times_mean_free_path_1e-16_ohm_m2": 30.0, "lowest_plasma_frequency_eV": 0.39, "highest_plasma_frequency_eV": 2.96, "resistivity_times_mean_free_path_along_best_axis_1e-16_ohm_m2": 20.3, "resistivity_times_mean_free_path_along_worst_axis_1e-16_ohm_m2": 729, "spin_polarisation_of_current_percent": 10}, "ground_state": {"method": "r²SCAN", "program": "our DFT code", "energy_above_hull_meV_per_atom": 0, "magnetic_order_without_4f_moments": "ferrimagnetic"}, "notes_on_the_results": {"notes": ["The plasma frequency is 2.96 eV in the ab plane and 0.39 along c, with a root mean square of 2.43.", "The resistivity times λ is 20.3 × 10⁻¹⁶ Ω m² in the ab plane and 729 along c, with a harmonic mean of 30.0.", "The mean plasma frequency is 1.80 eV for the majority spin and 1.62 eV for the minority spin, which add in squares. In these sums the two spins have 0.24 and 0.16 states per eV and atom, with root-mean-square velocities of 3.31 and 3.61 × 10⁵ m/s. With one relaxation time, the current's spin polarisation is 10%, in favour of the majority spin."]}, "run_times": {"this_property": ["Our DFT code, r²SCAN single point with band energies, 7 runs (24 atoms, 196 k-points, spin-polarised): from 50 s (bands at 28 k-points) to 2.4 min (bands at 320 k-points) on 16 vCPUs (AMD EPYC), summing to 13 min.", "BoltzTraP2, band interpolation and Boltzmann transport, 4 runs (24 atoms, 34 bands): from 6 s (28 irreducible k-points) to 16 s (306 irreducible k-points) on 4 vCPUs (AMD EPYC), summing to 38 s.", "Together these used 3.4 vCPU-hours."]}}